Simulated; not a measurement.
{"formula": "Ti3Pd2Zn", "space_group": "P4mm", "property": "a calculation that gave no result", "of": {"calculation": "magnetocrystalline anisotropy", "settings": {"functional": "r2SCAN", "self-consistent": false}}, "method": {"name": "magnetocrystalline anisotropy, for the crystal as relaxed in r²SCAN", "program": "dft"}, "notes": ["The remaining notes are on the crystal's structure and ground state.", "r²SCAN can give a metal moments that are too large, or that the real one lacks, and can choose the wrong order."], "caution": "The crystal's structure or ground state is in some doubt; see the notes after the results.", "structure": {"cell": {"a": 3.093, "c": 9.721}, "sites": [["Ti", "1a", 0, 0, 0], ["Ti", "1a", 0, 0, 0.3423], ["Ti", "1b", 0.5, 0.5, 0.5214], ["Pd", "1a", 0, 0, 0.6809], ["Pd", "1b", 0.5, 0.5, 0.1776], ["Zn", "1b", 0.5, 0.5, 0.8324]], "relaxed_in": "r²SCAN", "starting_structure": "a calculated one from the Open Quantum Materials Database"}, "ground_state": {"method": "r²SCAN", "program": "dft", "energy_above_hull_meV_per_atom": 30, "magnetic_order": "ferromagnetic", "kind_of_order_is_decided_in_this_method": false}, "notes_on_the_results": {"notes": ["The anisotropy is not settled, since the spins' response to spin–orbit coupling could not be solved.", "The remaining notes are on the crystal's structure and ground state.", "The magnetic order is undecided, since the lowest states are too close to rank with confidence."]}, "run_times": {"this_calculation": ["r²SCAN single point with force-theorem magnetic anisotropy (6 atoms, 432 k-points, spin-polarised): 83 s on 4 vCPUs (AMD EPYC).", "pymatgen, Ewald sums of magnetic dipoles: 1 s on 4 vCPUs (AMD EPYC).", "r²SCAN single point with force-theorem magnetic anisotropy, stopped by an error (6 atoms, 432 k-points, 3,456-point k-mesh for the non-self-consistent bands, spin-polarised): 52 s on 16 vCPUs (AMD EPYC).", "Together these used 19 vCPU-minutes."]}}